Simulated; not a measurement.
{"material": "amorphous Al₃₇Zr₃₂Ge₃₁ oxide", "family": "optical oxide films and glasses", "design": {"base": "Al", "second": "Ge", "second_percent": 31, "third": "Zr", "third_percent": 32, "fourth": null, "fourth_percent": 0}, "nominal_atomic_percent": {"Al": 13.14, "Ge": 11.01, "O": 64.48, "Zr": 11.37}, "method": "The learned potential PET-MAD-S 1.6 cooled 6 melts of about 100 atoms (starting temperature 3600 to 3900 K) at 80 to 87 K/ps, with its pressure corrected to DFT's, to 45% of their starting temperature, and then to 300 K in a few ps. r²SCAN+rVV10 then relaxed each glass's atoms and volume at 0 K. Springs kept the hot anions from pairing. So fast a quench leaves more disorder than a real glass has, and the composition may really crystallise or unmix. VASP then calculated the cells in r²SCAN+rVV10 at one k-point, without spin. A cell counts as relaxed if no force is over 0.15 eV/Å. A learned potential proposes how the ions follow a strain or a field, and directions in which it slides are pinned. That can leave one cell's modulus a fifth too high. The moduli are Voigt's averages, an upper bound. Neighbours are counted within 1.32 times the cation's usual distance to its three nearest anions, and their means are over the cations. The mean bond length averages each kind of bond's median. The formation energy is from the elements' crystals and molecules, whose runs had their own cutoff and k-meshes, with no correction. The electrons' responses are plain r²SCAN's. The spectrum is of independent electrons on a finer mesh, with the empty bands raised by HSE06's shift. Tauc's line is fitted where α is 30,000 to 200,000 per cm, and no gap is given where it ends well below the cells' lowest transitions. The index is at 633 nm, from ε∞ in a finite field, with that spectrum's dispersion.", "check_against_measurements": {"summary": "Against measurements on dense films and bulk glasses of oxides and oxynitrides, this method's mean error, and its root-mean-square error in a change, were: density 1% low and 5% (45 cases); Young's modulus 18% low and 21% (29 cases); index 1% high and 3% (34 cases); dielectric constant κ 3% low and 37% (76 cases); Tauc gap 13% low and 23% (31 cases, and 1 with no value). Over amorphous materials of all sorts, they were 1% high and 2% for 50 bond lengths, and 1% high and 13% for 53 coordination numbers. No formation energy or thermal conductivity was compared.", "properties": {"density": {"bar": "met", "least_change_taken_as_resolved": "12%"}, "Young's modulus": {"bar": "missed, with an error in a change of 21% (23% among films), against a bar of 11% and 64% for predicting no change", "least_change_taken_as_resolved": "26%"}, "refractive index": {"bar": "missed, with an error in a change of 4.1% among films, against a bar of 3.5% and 19% for predicting no change", "least_change_taken_as_resolved": "7%"}, "dielectric constant κ": {"bar": "missed, with an error in a change of 37% (45% among films), against a bar of 15% and 90% for predicting no change", "least_change_taken_as_resolved": "57%"}, "Tauc gap": {"bar": "missed, with an error in a change of 23%, against a bar of 9% and 39% for predicting no change", "least_change_taken_as_resolved": "26%"}, "mean bond length": {"bar": "missed, with an error in a change of 2.7% among films, against a bar of 2% and 22% for predicting no change", "least_change_taken_as_resolved": "4%"}, "mean coordination number": {"bar": "missed, with an error in a change of 13% (15% among films), against a bar of 10% and 69% for predicting no change", "least_change_taken_as_resolved": "17%"}}}, "known_limit": "In the comparison with measurements, five of nine films with much La or Zr had a calculated κ of 1.6 to 1.8 times the measured one, though two of LaLuO₃ had a third too little. So a rise in κ that comes from adding either may not be real.", "density_g_per_cm3": {"mean": 4.272, "standard_error": 0.072, "cells": 6}, "youngs_modulus_gpa": {"mean": 102.174, "standard_error": 3.783, "cells": 5}, "refractive_index": {"mean": 1.851, "standard_error": 0.015, "cells": 4}, "static_dielectric_constant": {"mean": 11.923, "standard_error": 0.682, "cells": 4}, "tauc_gap_ev": {"mean": 5.268, "standard_error": 0.022, "cells": 4}, "mean_coordination": {"mean": 5.09, "standard_error": 0.04, "cells": 6}, "mean_bond_length_angstrom": {"mean": 1.932, "standard_error": 0.003, "cells": 6}, "formation_energy_ev_per_atom": {"mean": -2.848, "standard_error": 0.005, "cells": 6}, "reuss_lower_bound_on_youngs_modulus_gpa": 75.051, "neighbours": {"Al": {"O": {"number": 4.577, "median_distance_angstrom": 1.81}}, "Ge": {"O": {"number": 4.409, "median_distance_angstrom": 1.784}}, "O": {"Al": {"number": 0.927, "median_distance_angstrom": 1.81}, "Ge": {"number": 0.756, "median_distance_angstrom": 1.784}, "Zr": {"number": 1.119, "median_distance_angstrom": 2.134}}, "Zr": {"O": {"number": 6.338, "median_distance_angstrom": 2.134}}}, "spectrum": {"note": "Near and below the gap it includes the defect states that so fast a quench leaves.", "photon_energy_ev": [4.3, 4.8, 5.3, 5.8, 6.3, 6.8, 7.3, 7.8, 8.3], "epsilon_2": [0.0, 0.002, 0.041, 0.273, 0.87, 1.81, 2.702, 3.038, 3.197]}, "notes_on_the_results": {"remarks": ["Cell 3 gave no elastic constants. They came out unstable, which this method's noise can cause.", "HSE06's highest filled and lowest empty levels at Γ, which may be a defect's, lie 4.80, 4.80, 4.99, 5.04 eV apart in the cells. It puts the six levels on each side of the gap 1.21 eV further apart, on average, than r²SCAN does.", "Tauc's line is fitted to the cells' mean r²SCAN spectrum of independent electrons, raised by that much, where α is 30,000 to 200,000 cm⁻¹. α first reaches 10,000 cm⁻¹ at 5.45 eV and 100,000 cm⁻¹ at 6.20 eV.", "The cells' own indices are 1.859, 1.838, 1.819, 1.889, and those cells' mean density is 4.225 g/cm³."]}, "run_times": ["melt and quench on the learned potential PET-MAD-S 1.6 (with VASP's single points, to correct its pressure), 6 runs (96 to 104 atoms): 4,139 to 5,976 s each on 4 vCPUs (AMD EPYC, Intel Xeon).", "r²SCAN+rVV10 relaxation in VASP, 6 runs (96 to 104 atoms): 510 to 1,881 s each on 16 vCPUs (AMD EPYC, Intel Xeon).", "r²SCAN response to a field in VASP, 4 runs (96 to 101 atoms): 885 to 2,990 s each on 16 vCPUs (AMD EPYC, Intel Xeon).", "r²SCAN+rVV10 force constants in VASP, 4 runs (96 to 101 atoms): 689 to 1,395 s each on 16 vCPUs (AMD EPYC, Intel Xeon).", "r²SCAN+rVV10 elastic constants in VASP, 5 runs (96 to 104 atoms): 1,295 to 2,637 s each on 16 vCPUs (AMD EPYC).", "HSE06 levels in VASP, 4 runs (96 to 101 atoms): 159 to 307 s each on 16 vCPUs (AMD EPYC, Intel Xeon).", "r²SCAN optical spectrum in VASP, 4 runs (96 to 101 atoms): 440 to 1,104 s each on 16 vCPUs (AMD EPYC, Intel Xeon).", "r²SCAN+rVV10 elastic constants in VASP, with no result: 3,648 s on 16 vCPUs (Intel Xeon)."]}